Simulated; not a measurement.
{"material": "amorphous SiO₂/largely crystalline HfO₂ with an oxide layer of 75% Po and 25% Ta", "family": "dipole layers between amorphous silica and largely crystalline hafnia", "design": {"dopant": "Po", "codopant": "Ta", "share": 25}, "added_cations_1e14_per_cm2": {"Po": 5.44, "Ta": 1.81}, "method": "Learned potentials made this structure. NEP89 quenched the two films, and PET-MAD relaxed them, and then, with every mass set to 25 u, melted the middle of the stack at 5000 K, held it at 3200 K for 4.5 ps, cooled it to 1400 K in 9 ps and then to 100 K, and relaxed it. r²SCAN at 500 eV (PAW, Γ point, dipole correction) then relaxed it for up to 12 steps, towards 0.12 eV/Å. Atoms tagged 0 stayed where the potentials put them, and those tagged 2 moved as one body. The undoped stacks' and crystalline oxides' values were calculated beforehand in the DFT code, with the same PAW files. A threshold shift is the vacuum step of a blank, which is the same stack with a layer of HfO₂, less this stack's.", "check_against_measurements": "This method missed its check: for six elements, differences between mean shifts were 0.32 V off, where 0.25 was allowed and predicting no change gives 0.44. That supports a large change's direction, and not its size. The other quantities are unchecked. No measured shift was compared for Po.", "limits": "There is no silicon channel, gate metal or fixed charge, and the layer was put at the interface by hand. The potentials have no explicit long-range electrostatics. PET-MAD's energies favour large dipoles more than r²SCAN's do, so it probably exaggerates differences between layers. The slab's free faces can set its gap. The melt's height is fixed by an assumed volume for each oxide, which the added thickness mostly repeats.", "note": "This is one small glass. Its step scatters from glass to glass by 0.6 to 1.2 V, depending on the layer, so only the mean of many is a prediction. A state's shares are as the DFT code divides it among the atoms, and another division would give other shares.", "zero_of_the_shifts": "The blank only adds HfO₂ to HfO₂, which should shift nothing, yet its vacuum step lies 0.26 ± 0.05 V from that of the stack with no layer, for an unknown cause. So the zero of these shifts is unsure by about that much, and those from the blank were mostly more negative than the measured ones.", "threshold_shift_of_all_cells_V": {"mean": -0.857, "standard_error": 0.063, "cells": 126, "mean_from_the_stack_with_no_layer": -0.587}, "r2SCAN": {"vacuum_step_hafnia_less_silica_eV": 0.15, "slab_gap_eV": 2.203, "highest_filled_state_shares": {"O": 0.95, "Si": 0.0, "Hf": 0.05, "Ta": 0.0, "Po": 0.0}, "lowest_empty_state_shares": {"O": 0.46, "Si": 0.03, "Hf": 0.01, "Ta": 0.0, "Po": 0.49}, "threshold_shift_V": -1.846, "largest_force_left_eV_per_angstrom": 0.1, "dopants": {"Po": {"effective_coordination_number": 3.58, "oxygen_bond_angstrom": 2.061, "share_of_its_oxygens_on_Si": 0.2, "share_of_its_oxygens_on_Hf": 0.7}, "Ta": {"effective_coordination_number": 5.19, "oxygen_bond_angstrom": 1.954, "share_of_its_oxygens_on_Si": 0.36, "share_of_its_oxygens_on_Hf": 0.45}}, "Si_O_Si_bridges": 42, "oxygens_on_one_Si": 12, "O_O_bonds": 0}, "structure_from_the_learned_potentials": {"cell_angstrom": [10.5, 10.5, 30.0], "elements": "O O O O O Si Si O O O O O O O Si O O Si O O O Si Si Si Si O O Si O O O Si O Si O O O O O O O Si O O O Si O Si O O Si Si O O Si O Si O O Si Si O O O Si O Si O O Si O Si O O O O Hf Hf O Hf Hf O O O O O O O O Hf O O Hf Hf O Hf O Hf Hf O O O Hf O Hf Hf O Hf O Hf O O O O Hf O Hf Hf O Hf O Hf O Hf O O O O O O O O O O O O O O O Hf Hf Hf O O Ta O O O O O Po O O O O O Po Po O O O O O Ta Po O Po O Po", "tags": "0001000011000001111000010111010011111001001001101011111011010011100111102112122122111112222121222111112112221121221212221112111222121122212121121111111111111111111111111", "positions_angstrom": [[8.595, 2.858, 5.358], [7.49, 2.323, 7.668], [4.572, 2.184, 7.952], [3.777, 6.852, 12.104], [8.938, 7.068, 8.609], [7.246, 3.088, 6.259], [4.482, 1.883, 6.363], [7.182, 4.684, 6.541], [1.82, 9.306, 14.994], [3.484, 0.71, 9.968], [0.291, 10.341, 8.022], [3.583, 8.041, 5.906], [9.866, 8.601, 6.316], [5.073, 6.066, 6.47], [10.054, 2.414, 5.96], [9.848, 3.241, 14.986], [4.937, 4.523, 15.399], [4.809, 1.516, 9.364], [5.283, 1.889, 12.829], [5.875, 2.416, 5.679], [7.478, 7.368, 6.507], [3.532, 6.531, 6.51], [8.811, 2.454, 8.59], [9.745, 6.611, 14.789], [6.568, 6.095, 7.044], [8.706, 3.545, 9.776], [4.426, 8.557, 10.268], [5.625, 3.15, 11.869], [2.935, 6.519, 8.03], [3.509, 5.064, 10.025], [10.207, 0.818, 5.622], [3.209, 9.513, 6.493], [4.519, 4.287, 12.236], [0.489, 8.703, 11.475], [4.321, 9.513, 12.611], [1.906, 5.07, 12.037], [8.945, 1.11, 9.498], [2.65, 5.409, 5.696], [6.499, 6.269, 8.665], [5.468, 2.564, 10.351], [4.184, 0.282, 6.118], [2.167, 3.931, 6.237], [0.926, 5.513, 9.701], [8.343, 9.506, 8.135], [10.048, 2.59, 7.57], [7.626, 6.985, 9.671], [9.068, 2.193, 12.294], [9.527, 10.202, 9.032], [9.84, 4.613, 11.78], [0.786, 3.398, 5.534], [3.472, 5.333, 11.621], [3.594, 8.396, 11.671], [10.093, 9.389, 10.314], [5.535, 0.051, 9.02], [0.525, 5.592, 11.276], [2.064, 4.099, 7.871], [4.07, 9.801, 9.306], [10.293, 7.785, 15.727], [1.741, 9.798, 5.898], [8.68, 3.484, 11.421], [8.673, 8.107, 7.34], [3.147, 9.31, 8.096], [0.158, 7.127, 11.53], [6.509, 8.019, 12.734], [7.534, 6.731, 12.711], [3.262, 2.797, 5.832], [2.335, 5.307, 8.942], [7.764, 6.248, 11.134], [7.288, 8.498, 10.158], [1.009, 10.288, 13.994], [8.89, 7.181, 13.475], [0.245, 10.005, 6.432], [3.991, 2.668, 24.576], [6.731, 5.724, 13.674], [0.415, 7.741, 18.721], [1.549, 2.667, 24.636], [9.376, 0.842, 20.363], [2.699, 4.416, 24.21], [9.199, 7.916, 22.622], [6.494, 5.952, 19.1], [0.11, 6.166, 23.112], [9.24, 9.672, 24.572], [5.576, 7.819, 19.072], [5.24, 6.11, 20.969], [7.561, 10.419, 13.43], [9.171, 1.58, 18.434], [0.526, 5.764, 14.223], [9.239, 2.671, 24.574], [6.798, 2.669, 24.629], [2.698, 0.916, 24.21], [6.479, 0.919, 22.811], [4.936, 2.823, 20.906], [7.945, 4.418, 24.203], [1.32, 5.832, 18.799], [1.549, 9.665, 24.635], [0.112, 2.668, 23.106], [9.201, 0.925, 22.618], [9.287, 4.527, 20.361], [9.713, 7.933, 20.294], [0.092, 6.1, 20.935], [7.988, 0.636, 15.854], [3.106, 9.273, 17.211], [2.698, 7.915, 24.212], [1.809, 3.886, 16.131], [8.697, 1.741, 14.264], [5.36, 6.169, 23.102], [6.474, 4.419, 22.812], [7.945, 7.918, 24.204], [7.434, 4.042, 19.696], [6.13, 2.544, 19.325], [3.951, 0.919, 22.624], [6.72, 5.613, 17.168], [6.798, 6.169, 24.627], [3.992, 9.671, 24.581], [6.5, 9.734, 19.422], [3.95, 7.922, 22.625], [4.081, 7.955, 20.506], [7.948, 0.919, 24.201], [1.227, 0.918, 22.82], [0.114, 9.666, 23.105], [3.7, 1.734, 15.582], [3.798, 4.593, 20.504], [10.014, 2.712, 20.994], [5.361, 2.668, 23.103], [8.214, 6.509, 19.966], [6.233, 9.812, 17.385], [7.304, 1.103, 20.091], [1.225, 4.419, 22.825], [1.551, 6.166, 24.642], [3.994, 6.169, 24.578], [2.799, 6.444, 20.142], [6.799, 9.669, 24.63], [0.835, 1.015, 19.49], [2.777, 9.431, 20.123], [9.196, 4.424, 22.619], [3.947, 4.422, 22.622], [9.24, 6.168, 24.583], [2.328, 4.064, 19.34], [1.227, 7.913, 22.823], [4.042, 0.74, 13.842], [5.36, 9.669, 23.106], [4.382, 0.305, 17.087], [7.346, 3.138, 14.974], [6.476, 7.92, 22.813], [1.396, 8.465, 16.782], [5.416, 9.45, 21.066], [5.016, 4.466, 18.891], [0.356, 9.998, 17.314], [2.152, 0.752, 13.303], [5.538, 2.27, 17.375], [1.093, 3.804, 14.295], [8.415, 9.337, 19.614], [4.888, 0.596, 19.125], [5.194, 10.18, 15.144], [2.035, 6.671, 17.122], [8.664, 5.67, 15.507], [0.445, 1.5, 17.506], [7.114, 9.452, 15.486], [10.223, 4.672, 18.67], [10.424, 0.74, 14.686], [10.437, 9.69, 21.062], [2.096, 8.791, 11.231], [7.123, 3.738, 11.884], [6.907, 4.87, 15.397], [2.88, 0.931, 20.101], [2.822, 1.412, 18.024], [3.905, 3.553, 16.835], [0.191, 9.448, 12.852], [6.599, 9.737, 11.695]]}, "structure_after_r2SCAN": {"cell_angstrom": [10.5, 10.5, 30.0], "elements": "O O O O O Si Si O O O O O O O Si O O Si O O O Si Si Si Si O O Si O O O Si O Si O O O O O O O Si O O O Si O Si O O Si Si O O Si O Si O O Si Si O O O Si O Si O O Si O Si O O O O Hf Hf O Hf Hf O O O O O O O O Hf O O Hf Hf O Hf O Hf Hf O O O Hf O Hf Hf O Hf O Hf O O O O Hf O Hf Hf O Hf O Hf O Hf O O O O O O O O O O O O O O O Hf Hf Hf O O Ta O O O O O Po O O O O O Po Po O O O O O Ta Po O Po O Po", "tags": "0001000011000001111000010111010011111001001001101011111011010011100111102112122122111112222121222111112112221121221212221112111222121122212121121111111111111111111111111", "positions_angstrom": [[8.595, 2.858, 5.358], [7.49, 2.323, 7.668], [4.572, 2.184, 7.952], [3.778, 6.793, 12.093], [8.938, 7.068, 8.609], [7.246, 3.088, 6.259], [4.482, 1.883, 6.363], [7.182, 4.684, 6.541], [1.63, 9.016, 15.008], [3.463, 0.691, 9.959], [0.291, 10.341, 8.022], [3.583, 8.041, 5.906], [9.866, 8.601, 6.316], [5.073, 6.066, 6.47], [10.054, 2.414, 5.96], [9.779, 3.114, 14.96], [4.822, 4.283, 15.426], [4.791, 1.494, 9.359], [5.25, 1.806, 12.816], [5.875, 2.416, 5.679], [7.478, 7.368, 6.507], [3.532, 6.531, 6.51], [8.811, 2.454, 8.59], [9.626, 6.438, 14.832], [6.568, 6.095, 7.044], [8.686, 3.533, 9.78], [4.382, 8.512, 10.247], [5.599, 3.083, 11.881], [2.935, 6.519, 8.03], [3.495, 5.036, 10.029], [10.207, 0.818, 5.622], [3.209, 9.513, 6.493], [4.476, 4.209, 12.235], [0.441, 8.639, 11.469], [4.32, 9.445, 12.574], [1.881, 5.035, 12.052], [8.946, 1.107, 9.49], [2.65, 5.409, 5.696], [6.499, 6.269, 8.665], [5.452, 2.53, 10.35], [4.184, 0.282, 6.118], [2.167, 3.931, 6.237], [0.928, 5.493, 9.708], [8.343, 9.506, 8.135], [10.048, 2.59, 7.57], [7.626, 6.968, 9.685], [9.03, 2.108, 12.272], [9.527, 10.202, 9.032], [9.829, 4.541, 11.783], [0.786, 3.398, 5.534], [3.446, 5.276, 11.629], [3.566, 8.33, 11.657], [10.091, 9.359, 10.295], [5.521, 0.03, 9.029], [0.501, 5.539, 11.284], [2.064, 4.099, 7.871], [4.061, 9.781, 9.314], [10.077, 7.611, 15.819], [1.741, 9.798, 5.898], [8.66, 3.42, 11.427], [8.673, 8.107, 7.34], [3.147, 9.31, 8.096], [0.087, 7.066, 11.519], [6.469, 7.929, 12.756], [7.451, 6.614, 12.731], [3.262, 2.797, 5.832], [2.335, 5.307, 8.942], [7.708, 6.19, 11.136], [7.309, 8.476, 10.19], [0.939, 10.103, 14.042], [8.812, 7.025, 13.502], [0.245, 10.005, 6.432], [3.874, 2.348, 24.571], [6.608, 5.605, 13.668], [0.286, 7.478, 18.72], [1.432, 2.347, 24.632], [9.269, 0.532, 20.384], [2.582, 4.096, 24.206], [9.082, 7.596, 22.617], [6.392, 5.652, 19.112], [-0.007, 5.846, 23.107], [9.122, 9.351, 24.567], [5.47, 7.516, 19.063], [5.135, 5.785, 20.947], [7.576, 10.303, 13.374], [9.059, 1.296, 18.468], [0.46, 5.646, 14.298], [9.122, 2.351, 24.57], [6.68, 2.348, 24.624], [2.581, 0.596, 24.205], [6.362, 0.599, 22.806], [4.788, 2.496, 20.861], [7.828, 4.098, 24.198], [1.184, 5.55, 18.822], [1.432, 9.345, 24.63], [-0.005, 2.348, 23.101], [9.084, 0.605, 22.614], [9.169, 4.214, 20.363], [9.586, 7.631, 20.317], [-0.002, 5.783, 20.902], [7.921, 0.524, 15.856], [2.988, 9.033, 17.183], [2.581, 7.595, 24.207], [1.731, 3.678, 16.182], [8.666, 1.594, 14.248], [5.243, 5.849, 23.097], [6.357, 4.099, 22.808], [7.828, 7.597, 24.199], [7.307, 3.738, 19.699], [6.047, 2.223, 19.336], [3.834, 0.599, 22.62], [6.625, 5.336, 17.164], [6.681, 5.849, 24.623], [3.874, 9.351, 24.577], [6.4, 9.415, 19.427], [3.833, 7.602, 22.62], [3.982, 7.635, 20.511], [7.831, 0.599, 24.197], [1.11, 0.597, 22.816], [-0.003, 9.346, 23.1], [3.594, 1.506, 15.606], [3.678, 4.294, 20.5], [9.885, 2.406, 20.992], [5.244, 2.348, 23.098], [8.101, 6.186, 19.982], [6.17, 9.54, 17.36], [7.188, 0.777, 20.109], [1.108, 4.099, 22.82], [1.434, 5.846, 24.638], [3.877, 5.849, 24.574], [2.684, 6.136, 20.145], [6.682, 9.349, 24.625], [0.778, 0.76, 19.568], [2.685, 9.111, 20.102], [9.079, 4.104, 22.615], [3.83, 4.102, 22.617], [9.122, 5.848, 24.579], [2.243, 3.771, 19.281], [1.11, 7.593, 22.818], [4.02, 0.642, 13.861], [5.243, 9.349, 23.102], [4.265, 0.052, 17.091], [7.251, 2.96, 14.885], [6.359, 7.599, 22.808], [1.25, 8.218, 16.838], [5.301, 9.142, 21.055], [4.882, 4.183, 18.856], [0.276, 9.803, 17.358], [2.133, 0.517, 13.366], [5.44, 2.013, 17.385], [1.028, 3.709, 14.364], [8.308, 9.014, 19.593], [4.799, 0.272, 19.112], [5.158, 10.002, 15.105], [1.899, 6.427, 17.137], [8.549, 5.445, 15.479], [0.355, 1.284, 17.621], [7.076, 9.328, 15.528], [10.12, 4.342, 18.671], [10.396, 0.616, 14.718], [10.327, 9.376, 21.051], [2.057, 8.703, 11.251], [7.098, 3.675, 11.882], [6.778, 4.669, 15.371], [2.817, 0.592, 20.132], [2.761, 1.163, 18.063], [3.833, 3.321, 16.915], [0.103, 9.361, 12.843], [6.546, 9.64, 11.745]]}, "run_times": ["melt and quench of 2 cells with the learned potential PET-MAD, 64 runs (169 atoms): 2,143 to 4,948 s each on 4 vCPUs (AMD EPYC, Intel Xeon).", "r²SCAN relaxation, 128 runs (169 atoms): 543 to 2,041 s each on 16 vCPUs (AMD EPYC, Intel Xeon).", "HSE06 single point, 4 runs (169 atoms): 779 to 1,603 s each on 16 vCPUs (AMD EPYC)."]}